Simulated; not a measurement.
{"formula": "Ba5Yb8Zn4O21", "space_group": "I4/m", "property": "a calculation that gave no result", "of": {"calculation": "harmonic phonons", "settings": {"functional": "r2SCAN", "listed": true}}, "method": {"name": "harmonic phonons, for the crystal as relaxed in r²SCAN", "program": "dft"}, "notes": ["The remaining notes are on the crystal's structure and ground state.", "r²SCAN binds trivalent Yb too weakly, by about 0.6 eV for each Yb atom beyond its usual error, and divalent YbCl₂ by 0.4, in our tests against measurement. It also puts Yb's filled 4f levels too high, which narrows the gap of a compound of divalent Yb or closes it.", "Beside the open 4f shell of trivalent Ce, Eu or Yb, the gap in r²SCAN usually opens at the 4f levels, and was 4 to 8 times too narrow in our tests on five oxides.", "r²SCAN can choose the wrong magnetic order, or give one to a crystal that really has none."], "caution": "The crystal's structure or ground state is in some doubt; see the notes after the results.", "structure": {"cell": {"a": 13.624, "c": 5.646}, "sites": [["Ba", "2a", 0, 0, 0], ["Ba", "8h", 0.1403, 0.4644, 0], ["Yb", "8h", 0.1678, 0.7513, 0], ["Yb", "8h", 0.3584, 0.5883, 0], ["Zn", "8h", 0.0411, 0.2497, 0], ["O", "2b", 0, 0, 0.5], ["O", "8h", 0.0383, 0.6294, 0], ["O", "16i", 0.0481, 0.8223, 0.2502], ["O", "16i", 0.1481, 0.2572, 0.2486]], "relaxed_in": "r²SCAN", "starting_structure": "a measured one from the Crystallography Open Database"}, "ground_state": {"method": "r²SCAN", "program": "dft", "energy_above_hull_meV_per_atom": 0, "magnetic_order": "antiferromagnetic", "kind_of_order_is_decided_in_this_method": false}, "notes_on_the_results": {"notes": ["No spectrum is given, since one of its calculations didn't finish.", "The remaining notes are on the crystal's structure and ground state.", "The magnetic order is undecided, since the lowest states are too close to rank with confidence."]}, "run_times": {"this_calculation": ["r²SCAN single point, with its SCF unconverged, 17 runs (spin-polarised): from 41 min (38 atoms, 128 k-points) to 4.8 h (76 atoms, 64 k-points) on 16 vCPUs, summing to 23 h.", "r²SCAN single point (38 atoms, 128 k-points, spin-polarised): 39 min on 16 vCPUs (AMD EPYC).", "r²SCAN single point (38 atoms, 128 k-points, spin-polarised): 39 min on 32 vCPUs (Intel Xeon).", "r²SCAN single point, unfinished (76 atoms, 64 k-points, spin-polarised): 5.0 h on 16 vCPUs (Intel Xeon).", "Together these used 473 vCPU-hours."]}}